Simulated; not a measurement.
{"formula": "YMgPd", "space_group": "P-62m", "property": "Bader charges", "method": {"name": "r²SCAN, with Bader's analysis of the density", "program": "our DFT code", "known_error": "In our tests on over 100 crystals, our DFT code's and VASP's mean charges of an element differed by 0.01 e in the median, and by about 0.3 e at most, in perchlorates, where our DFT code's match a calculation with all the electrons."}, "notes": ["Sites are numbered by element in the order of the structure's list, and are given only where an element's atoms differ by 0.05 e or more.", "A Bader charge is not an oxidation state: in a salt it's usually smaller, and in an alloy it also counts how the atoms share the space.", "Our own script averages the atoms' charges, and gives any maximum of the density on a bond between two like atoms of a non-metal or metalloid to those atoms.", "Electrons between the atoms, as in an electride, count as an atom's unless the density has a maximum there."], "structure": {"cell": {"a": 7.452, "c": 4.053}, "sites": [["Y", "3f", 0.4122, 0, 0], ["Mg", "3g", 0.7564, 0, 0.5], ["Pd", "1a", 0, 0, 0], ["Pd", "2d", "1/3", "2/3", 0.5]], "relaxed_in": "r²SCAN", "starting_structure": "a calculated one from the Materials Project"}, "values": {"mean_charges_e": {"Y": 1.59, "Mg": 1.33, "Pd": -2.91}, "charges_of_unlike_sites_e": {"Pd1": -3.34, "Pd2": -2.7}, "mean_basin_volumes_Å3": {"Y": 17.4, "Mg": 8.2, "Pd": 39.4}}, "ground_state": {"method": "r²SCAN", "program": "our DFT code", "energy_above_hull_meV_per_atom": 0, "magnetic_order": "none"}, "run_times": {"this_property": ["Our DFT code, r²SCAN single point with Bader charges (9 atoms, 588 k-points): 14 s on 4 vCPUs (AMD EPYC)."]}}